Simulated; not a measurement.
{"formula": "CrAsO4", "space_group": "Pnma", "property": "lattice thermal conductivity", "of": {"temperature_K": 600}, "method": {"name": "the phonons' Boltzmann equation with three-phonon, four-phonon and isotope scattering but none by spins, and wave-like tunnelling between branches, on forces from r²SCAN+U", "program": "The DFT code, phono3py 4.13 and FourPhonon 1.3, with our own scripts for the force constants", "known_error": "In our test of r²SCAN near 300 K on 44 crystals that are bonded in three dimensions, it lay typically 13% above single crystals' measured values and 50% above polycrystals', and one in ten was off by a factor of 2. None of those was a metal or a magnet, or held hydrogen."}, "notes": ["The crystal is taken as perfectly ordered, and any mixing of its elements on one kind of site, as in a solid solution, would usually lower the conductivity, and greatly if their masses differ widely.", "The conductivity is a mean over directions, for the perfect lattice as it is at 0 K, whether or not that survives to this temperature.", "The force constants were fitted to the forces in 58 randomly displaced supercells, with Born charges found by perturbation theory with PBEsol+U, on the crystal as relaxed in that, with a U of 2.8 eV on Cr.", "The forces are those of the ferromagnetic state that was calculated, at 0 K. Heat that the spins carry is left out, and so is their scattering of phonons. That scattering would lower the lattice's part, above all where the spins are disordered. In our test at 300 K, MnF₂, MnO and MnTe, and NiO and Fe₂O₃ with a U, came out at 0.7 to 1.4 times their measured conductivities, but Cr₂O₃ at 3.4 times.", "The strongest bonds set the cubic forces' share, which says little of a loosely held atom.", "The carriers' medians are weighted by the heat that each mode carries, and that of the free path needn't be the product of the other two. These medians follow whichever modes still carry the heat, so more scattering can raise them.", "Branches are counted from the lowest at each wavevector.", "The phonons' mesh has 245 wavevectors, and a listed mode's share of the heat is that of all its equivalent wavevectors together. The modes nearest Γ also stand for the longer waves that the mesh misses, so their shares, and those of the lowest frequencies, depend on the mesh.", "Tunnelling between branches is in the conductivity, and is left out of the shares of the heat and of the medians.", "The grains' walls are taken to scatter every phonon. The values by axis within one grain have the bulk crystal's tunnelling.", "An element's sites are numbered in the order in which the structure lists them.", "The heat capacity and the diffusivity too are the vibrations' alone.", "Wavevectors q are in the reciprocal axes of the conventional cell.", "The remaining notes are on the crystal's structure and ground state.", "A real form can lie above another if it is made at high pressure or temperature. DFT can also misrank two forms, as r²SCAN puts rutile above anatase, and hcp Co above bcc.", "In our tests on oxides, the gap in r²SCAN with a U missed measured ones by 0.5 eV on average, and was about as often too wide as too narrow.", "r²SCAN+U can choose the wrong magnetic order, or give one to a crystal that really has none."], "caution": "The crystal's structure or ground state is in some doubt; see the notes after the results.", "values": {"conductivity_W_per_m_K": 8.1, "conductivity_by_axis_W_per_m_K": {"a": 7.8, "b": 8.8, "c": 7.7}, "isotopically_pure_conductivity_W_per_m_K": 8.1, "conductivity_in_100_nm_grains_W_per_m_K": 5.8, "conductivity_by_axis_within_one_100_nm_grain_W_per_m_K": {"a": 5.3, "b": 6.5, "c": 5.5}, "frequency_below_which_heat_is_carried_in_100_nm_grains_cm-1": {"50%": 98, "90%": 238}, "percent_of_heat_by_the_lowest_three_branches_in_100_nm_grains": 55, "lattice_thermal_diffusivity_mm2_per_s": 2.5, "isochoric_heat_capacity_MJ_per_m3_K": 3.3, "heat_carriers": {"median_free_path_nm": 31, "median_speed_km_per_s": 3.6, "median_lifetime_ps": 7.2, "percent_of_heat_capacity_that_carries_half_the_heat": 0.91}, "frequency_below_which_heat_is_carried_cm-1": {"50%": 79, "90%": 193}, "percent_of_heat_by_frequency_cm-1": {"0 to 50": 23, "50 to 100": 41, "100 to 150": 19, "150 to 200": 8, "200 to 250": 3, "250 to 300": 2, "over 300": 4}, "percent_of_heat_by_branch": {"1": 26, "2": 21, "3": 17, "4": 9, "5": 6, "6": 2, "7 to 72": 18}, "modes_that_carry_the_most_heat": [{"branch": 3, "at": "q = (1/5, 0, 1/7)", "equivalent_wavevectors": 4, "frequency_cm-1": 75, "speed_km_per_s": 5.8, "lifetime_ps": 13, "percent_of_heat": 2.6}, {"branch": 2, "at": "q = (1/5, 1/7, 0)", "equivalent_wavevectors": 4, "frequency_cm-1": 42, "speed_km_per_s": 3.9, "lifetime_ps": 35, "percent_of_heat": 2.5}, {"branch": 1, "at": "q = (0, 1/7, 1/7)", "equivalent_wavevectors": 4, "frequency_cm-1": 45, "speed_km_per_s": 3.6, "lifetime_ps": 33, "percent_of_heat": 2.4}, {"branch": 1, "at": "q = (1/5, 1/7, 1/7)", "equivalent_wavevectors": 8, "frequency_cm-1": 53, "speed_km_per_s": 3.6, "lifetime_ps": 19, "percent_of_heat": 2.4}, {"branch": 3, "at": "q = (1/5, 0, 0)", "equivalent_wavevectors": 2, "frequency_cm-1": 55, "speed_km_per_s": 6.5, "lifetime_ps": 21, "percent_of_heat": 2.3}, {"branch": 3, "at": "q = (0, 1/7, 0)", "equivalent_wavevectors": 2, "frequency_cm-1": 46, "speed_km_per_s": 5.8, "lifetime_ps": 24, "percent_of_heat": 2.2}, {"branch": 3, "at": "q = (0, 0, 1/7)", "equivalent_wavevectors": 2, "frequency_cm-1": 57, "speed_km_per_s": 5.6, "lifetime_ps": 19, "percent_of_heat": 2.2}, {"branch": 2, "at": "q = (1/5, 1/7, 1/7)", "equivalent_wavevectors": 8, "frequency_cm-1": 55, "speed_km_per_s": 3.7, "lifetime_ps": 15, "percent_of_heat": 2.1}], "heat_capacity_weighted_anharmonic_linewidth_percent_of_frequency": 2.5, "cubic_forces_at_classical_thermal_displacements_percent_of_harmonic": 21, "four_phonon_percent_of_heat_carrying_phonons_scattering": 6, "tunnelling_percent_of_conductivity": 7}, "structure": {"cell": {"a": 8.991, "b": 6.28, "c": 4.778}, "sites": [["Cr", "4a", 0, 0, 0], ["As", "4c", 0.1807, 0.25, 0.4775], ["O", "4c", 0.1144, 0.25, 0.8162], ["O", "4c", 0.3707, 0.25, 0.4125], ["O", "8d", 0.1253, 0.0246, 0.3267]], "relaxed_in": "r²SCAN+U (U = 1 eV on Cr)", "starting_structure": "a calculated one from the Materials Project"}, "ground_state": {"method": "r²SCAN+U", "program": "dft", "energy_above_hull_meV_per_atom": 19, "magnetic_order": "ferromagnetic", "kind_of_order_is_decided_in_this_method": false}, "notes_on_the_results": {"notes": ["The conductivity would be 6% higher without four-phonon scattering, and unchanged in the relaxation-time approximation.", "Our own correction for the longest sound waves, which phono3py's mesh samples poorly, gives 14% of the conductivity.", "Tunnelling isn't calculated again for the mean values without four-phonon scattering, with one isotope of each element and in grains, but is held at 0.61 W/(m K).", "By the fitted force constants, the lowest optical mode at Γ is 56 cm⁻¹, moving the atoms mostly along c, with 38% of its kinetic energy on O (25% on O3), 34% on As and 27% on Cr; and the lowest mode of the waves that double the cell, at q = (1/2, 0, 0), is 45 cm⁻¹, moving the atoms mostly along c, with 37% of its kinetic energy on As, 35% on O (20% on O3) and 28% on Cr.", "A separate calculation of its harmonic spectrum, by frozen waves, found no imaginary mode at its own wavevectors.", "The remaining notes are on the crystal's structure and ground state.", "The crystal lies 19 meV per atom above another structure of this formula, one from our own calculations in space group Pbcn.", "The magnetic order is undecided, since the lowest states are too close to rank with confidence.", "The gap depends on the order: in r²SCAN+U and on the same k-points, another state, with opposed spins and no net moment, has a gap that is 0.28 eV wider."]}, "run_times": {"this_property": ["Drawing of randomly displaced supercells: 2 s on 4 vCPUs (Intel Xeon).", "r²SCAN+U single point, 62 runs (spin-polarised): from 19 s (120 atoms, 2 k-points) to 1.7 min (120 atoms, 4 k-points) on 16 vCPUs, summing to 37 min.", "PBEsol+U single point (24 atoms, 36 k-points, spin-polarised): 13 s on 4 vCPUs (AMD EPYC).", "PBEsol+U single point (24 atoms, 140 k-points, spin-polarised): 12 s on 16 vCPUs (AMD EPYC).", "PBEsol+U relaxation (24 atoms, 36 k-points, spin-polarised, 6 steps): 9 s on 16 vCPUs (AMD EPYC).", "PBEsol+U single point with band energies, 3 runs (24 atoms, 140 k-points, spin-polarised): from 10 s (bands at 24 k-points) to 28 s (bands at 80 k-points) on 16 vCPUs (AMD EPYC), summing to 48 s.", "PBEsol+U DFPT permittivity and Born charges with their ground state (24 atoms, 48 k-points, 192-point k-mesh for the field's response in a reduced basis, spin-polarised): 4.2 min on 16 vCPUs (AMD EPYC).", "phono3py and FourPhonon, phonon Boltzmann transport with three-phonon scattering and randomly sampled four-phonon processes, after a fit of force constants to given forces (24 atoms, 245 three-phonon q-points): 4.5 min on 16 vCPUs (AMD EPYC).", "Together these used 13 vCPU-hours."]}}